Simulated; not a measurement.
{"conductor": "Mo (bcc)", "boundary": "Σ51 (117)[1-10] symmetric tilt boundary", "disorientation_deg": 22.8, "series": ["The resistance of grain boundaries in Mo (bcc): symmetric tilt about [1-10]", "The resistance of the Σ51 (117)[1-10] symmetric tilt boundary in cubic conductors"], "method": "Landauer transmission at zero bias between two semi-infinite perfect crystals, from plane-wave PAW DFT in our DFT code, in r²SCAN, PBEsol and LAK (the meta-GGA of Lebeda, Aschebrock and Kümmel), all on one structure. The junction's potential comes from a slab of 252 atoms, with about 15 Å or more of each crystal, k-points that span 38 Å or more, a Gaussian smearing of 0.1 eV and no search for lower electronic states. Each crystal's potential comes from a bulk run of its own. The plane waves fade out smoothly around 450 eV in r²SCAN, 300 eV in PBEsol and 570 eV in LAK. The conductance per area, G, is averaged over the electrons' energies at 300 K, with the atoms at rest, and is summed over 410 inequivalent k-points in r²SCAN, which the program refined. With G₁ and G₂ the perfect crystals' ballistic conductances, the specific resistance is 1/G − (1/G₁ + 1/G₂)/2, a formula that takes the arriving electrons' directions to be randomised. 1 fΩ m² is 10⁻¹⁵ Ω m². In r²SCAN, PBEsol and LAK we left out the program's second self-consistent run, at 300 K and on refined k-points.", "structure_found_by": "The clean boundary is flat, ordered and at 0 K. 2,371 trials on interatomic potentials, ranked by the learned potential PET-MAD, proposed its forms. r²SCAN relaxed the best in a periodic bicrystal, whose boundaries are about 14 Å apart, and this is the lowest that ended soundly, or the simplest that ties with it. It was then set between two perfect crystals at r²SCAN's lattice, which were held at the offset of that bicrystal's grains, and r²SCAN relaxed the 26 Å between them again, in a slab with about 7 Å or more of each.", "tests": "On 15 ordered grain boundaries in 11 conductors, 25 Å of each crystal in the slab changed the resistance by at most 0.5%. Relaxing a region about 10 Å thicker around each of those boundaries changed its resistance by at most 2%. As a second code, SIESTA with TBtrans repeated 200 of our smaller ordered boundaries in PBEsol, on the same structures and by the same formula. Of those, 95 had a guest, and 183 were drawn at random. It gave no result on 2 more. Our DFT code's whole resistance differed from SIESTA's by a median 1.3%, and by at most 20%.", "lab_check": "This method missed its lab check. As a share of what measured polycrystals show for each boundary crossed, which is itself uncertain by up to twofold, the median resistance of clean coincidence boundaries was about 90% in Al, 20% in Cu and 20% in Ni. Against less certain measurements it was about 50% in Au and 80% in Mo. Aluminium's coherent twin resisted 9 times as much as in its one measurement, in each of two programs. Earlier studies by this method missed too, as real boundaries in bulk metals resisted more than the calculated ones.", "results": {"r²SCAN": {"specific_resistance_fOhm_m2": 0.69, "conductance_per_fOhm_m2": 0.6675, "perfect_crystal's_ballistic_conductance_per_fOhm_m2": 1.24, "percent_of_channels_reflected": 46.0, "program's_estimate_of_the_k_sum's_error_in_the_conductance_percent": 0.8}, "PBEsol": {"specific_resistance_fOhm_m2": 0.672, "conductance_per_fOhm_m2": 0.6865, "perfect_crystal's_ballistic_conductance_per_fOhm_m2": 1.27, "percent_of_channels_reflected": 46.1, "program's_estimate_of_the_k_sum's_error_in_the_conductance_percent": 0.8}, "LAK": {"specific_resistance_fOhm_m2": 0.722, "conductance_per_fOhm_m2": 0.6412, "perfect_crystal's_ballistic_conductance_per_fOhm_m2": 1.19, "percent_of_channels_reflected": 46.3, "program's_estimate_of_the_k_sum's_error_in_the_conductance_percent": 0.8}}, "range_across_methods_as_percent_of_their_mean": 7.2, "resistivity_that_one_such_boundary_across_a_line_every_10_nm_would_add_uOhm_cm": {"r²SCAN": 6.9, "PBEsol": 6.72, "LAK": 7.22}, "copper_calculated_likewise": {"boundary": "Σ5 (210)[001] symmetric tilt boundary", "specific_resistance_fOhm_m2": {"r²SCAN": 0.142, "PBEsol": 0.14, "LAK": 0.146}, "this_boundary's_over_that": {"r²SCAN": 4.9, "PBEsol": 4.8, "LAK": 4.9}}, "the_boundary": {"about": "In r²SCAN, for the clean boundary in the periodic bicrystal. A bond joins atoms within 3.8 Å. An atom is disturbed if its neighbours lie, as a root mean square, over a tenth of the shortest bond from their places in either grain.", "lattice_constants_A": [3.151, 3.151, 3.151], "energy_J_m2": 2.12, "excess_volume_A3_per_A2": 0.29, "repeat's_area_A2": 70.9, "the_boundary's_plane_is": "a glide plane", "disturbed_atoms_per_nm2": 31.0, "net_bonds_missing_per_nm2": 16.9, "shortest_distances_A": {"bicrystal": {"Mo–Mo": 2.58}, "bulk": {"Mo–Mo": 2.73}}}, "its_electrons": {"method": "r²SCAN", "percent_reflected_at_0.15_eV_below_the_Fermi_level_at_it_and_0.15_eV_above": [44, 46, 48], "least_and_most_Bader_charge_e": {"between_the_crystals": {"Mo": [-0.18, 0.09]}, "in_the_lower_crystal": {"Mo": 0.0}}}, "structure": {"repeat_in_the_plane_A": [[4.4559, 0.0, 0.0], [-2.2279, 15.9106, 0.0]], "lower_crystal": {"fills_the_heights_below_A": 0.807, "vectors_A": [[-4.4559, 0.0, 0.0], [-2.2279, -15.9106, 0.0], [0.0, -6.8634, 0.2206]], "atoms_A": [["Mo", 3.342, 0.0, 6.873]]}, "atoms_between_A": [["Mo", 1.114, 10.293, 0.922], ["Mo", 1.114, 3.435, 1.131], ["Mo", -1.114, 12.476, 1.368], ["Mo", 3.342, 5.621, 1.572], ["Mo", 1.114, 14.664, 1.796], ["Mo", 1.114, 7.807, 2.019], ["Mo", 1.114, 0.937, 2.236], ["Mo", -1.114, 9.987, 2.469], ["Mo", 3.342, 3.128, 2.671], ["Mo", 1.114, 12.164, 2.91], ["Mo", 1.114, 5.312, 3.115], ["Mo", -1.114, 14.344, 3.349], ["Mo", 3.342, 7.496, 3.57], ["Mo", 3.342, 0.621, 3.775], ["Mo", 1.114, 9.679, 4.019], ["Mo", 1.114, 2.818, 4.207], ["Mo", -1.114, 11.851, 4.477], ["Mo", 3.342, 5.002, 4.663], ["Mo", 1.114, 14.029, 4.894], ["Mo", 1.114, 7.188, 5.113], ["Mo", 1.114, 0.305, 5.314], ["Mo", -1.114, 9.367, 5.568], ["Mo", 3.342, 2.507, 5.738], ["Mo", 1.114, 11.54, 6.024], ["Mo", 1.114, 4.695, 6.198], ["Mo", -1.114, 13.706, 6.457], ["Mo", 3.342, 6.874, 6.669], ["Mo", 3.342, -0.013, 6.85], ["Mo", 1.114, 9.059, 7.104], ["Mo", 1.114, 2.199, 7.257], ["Mo", -1.114, 11.222, 7.614], ["Mo", 3.342, 4.383, 7.761], ["Mo", 1.114, 13.388, 8.005], ["Mo", 1.114, 6.567, 8.202], ["Mo", -1.114, 15.581, 8.384], ["Mo", -1.114, 8.753, 8.647], ["Mo", 3.342, 1.896, 8.766], ["Mo", 1.114, 10.924, 9.164], ["Mo", 1.114, 4.09, 9.288], ["Mo", -1.114, 13.067, 9.595], ["Mo", 3.342, 6.255, 9.765], ["Mo", 1.114, 15.26, 9.903], ["Mo", 1.114, 8.464, 10.146], ["Mo", 1.114, 1.611, 10.235], ["Mo", -1.114, 10.618, 10.774], ["Mo", 3.342, 3.785, 10.877], ["Mo", 1.114, 12.745, 11.196], ["Mo", 1.114, 5.914, 11.302], ["Mo", -1.114, 14.92, 11.423], ["Mo", -1.114, 8.152, 11.644], ["Mo", 3.342, 1.31, 11.69], ["Mo", 1.114, 10.368, 12.347], ["Mo", 1.114, 3.521, 12.443], ["Mo", -1.114, 12.47, 12.954], ["Mo", 1.114, 14.685, 12.962], ["Mo", 3.342, 5.603, 12.968], ["Mo", 1.114, 7.838, 13.041], ["Mo", 1.114, 1.001, 13.059], ["Mo", 3.342, 1.001, 14.434], ["Mo", 3.342, 7.838, 14.452], ["Mo", 1.114, 5.603, 14.525], ["Mo", -1.114, 14.685, 14.531], ["Mo", 1.114, 12.47, 14.539], ["Mo", 3.342, 3.521, 15.05], ["Mo", -1.114, 10.368, 15.145], ["Mo", 1.114, 1.31, 15.803], ["Mo", 1.114, 8.152, 15.849], ["Mo", 1.114, 14.92, 16.07], ["Mo", 3.342, 5.914, 16.191], ["Mo", -1.114, 12.745, 16.297], ["Mo", 1.114, 3.785, 16.616], ["Mo", 1.114, 10.618, 16.719], ["Mo", 3.342, 1.611, 17.258], ["Mo", -1.114, 8.464, 17.347], ["Mo", -1.114, 15.26, 17.59], ["Mo", 1.114, 6.255, 17.728], ["Mo", 1.114, 13.067, 17.898], ["Mo", 3.342, 4.09, 18.205], ["Mo", -1.114, 10.924, 18.329], ["Mo", 1.114, 1.896, 18.727], ["Mo", 1.114, 8.753, 18.846], ["Mo", 1.114, 15.581, 19.109], ["Mo", 3.342, 6.567, 19.291], ["Mo", -1.114, 13.388, 19.488], ["Mo", 1.114, 4.383, 19.732], ["Mo", 1.114, 11.222, 19.879], ["Mo", 3.342, 2.199, 20.236], ["Mo", -1.114, 9.059, 20.389], ["Mo", 1.114, -0.013, 20.643], ["Mo", 1.114, 6.874, 20.824], ["Mo", 1.114, 13.706, 21.036], ["Mo", 3.342, 4.695, 21.295], ["Mo", -1.114, 11.54, 21.469], ["Mo", 1.114, 2.507, 21.755], ["Mo", 1.114, 9.367, 21.925], ["Mo", 3.342, 0.305, 22.179], ["Mo", 3.342, 7.188, 22.38], ["Mo", -1.114, 14.029, 22.599], ["Mo", 1.114, 5.002, 22.83], ["Mo", 1.114, 11.851, 23.016], ["Mo", 3.342, 2.818, 23.286], ["Mo", -1.114, 9.679, 23.474], ["Mo", 1.114, 0.621, 23.718], ["Mo", 1.114, 7.496, 23.923], ["Mo", 1.114, 14.344, 24.144], ["Mo", 3.342, 5.312, 24.378], ["Mo", -1.114, 12.164, 24.583], ["Mo", 1.114, 3.128, 24.822], ["Mo", 1.114, 9.987, 25.024], ["Mo", 3.342, 0.937, 25.257], ["Mo", 3.342, 7.807, 25.474], ["Mo", -1.114, 14.664, 25.697], ["Mo", 1.114, 5.621, 25.921], ["Mo", 1.114, 12.476, 26.125], ["Mo", 3.342, 3.435, 26.362], ["Mo", -1.114, 10.293, 26.571]], "upper_crystal": {"fills_the_heights_above_A": 26.686, "vectors_A": [[4.4559, 0.0, 0.0], [2.2279, 15.9106, 0.0], [0.0, 6.8634, 0.2206]], "atoms_A": [["Mo", 1.114, 0.0, 20.62]]}}, "run_times": ["r²SCAN relaxation between two leads, in our DFT code (180 atoms): 831 s on 32 vCPUs (Intel Xeon).", "r²SCAN transmission in our DFT code (252 atoms): 280 s on one H100.", "PBEsol transmission in our DFT code (252 atoms): 264 s on one H100.", "LAK transmission in our DFT code (252 atoms): 358 s on one H100."]}